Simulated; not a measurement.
{"formula": "Zr2MoO6", "space_group": "P-1", "property": "lattice thermal conductivity", "of": {"temperature_K": 300}, "method": {"name": "the phonons' Boltzmann equation with three-phonon, four-phonon and isotope scattering but none by spins, and wave-like tunnelling between branches, on forces from r²SCAN+U", "program": "The DFT code, phono3py 4.13 and FourPhonon 1.3, with our own scripts for the force constants", "known_error": "In our test of r²SCAN near 300 K on 44 crystals that are bonded in three dimensions, it lay typically 13% above single crystals' measured values and 50% above polycrystals', and one in ten was off by a factor of 2. None of those was a metal or a magnet, or held hydrogen."}, "notes": ["Those differ slightly, which adds to the error of any difference between the runs, and can by itself fail a check.", "The crystal is taken as perfectly ordered, and any mixing of its elements on one kind of site, as in a solid solution, would usually lower the conductivity, and greatly if their masses differ widely.", "The conductivity is a mean over directions, for the perfect lattice as it is at 0 K, whether or not that survives to this temperature.", "The force constants were fitted to the forces in 158 randomly displaced supercells, with Born charges found by perturbation theory with PBEsol+U, on the crystal as relaxed in that, with a U of 4.38 eV on Mo.", "The forces are those of the ferromagnetic state that was calculated, at 0 K. Heat that the spins carry is left out, and so is their scattering of phonons. That scattering would lower the lattice's part, above all where the spins are disordered. In our test at 300 K, MnF₂, MnO and MnTe, and NiO and Fe₂O₃ with a U, came out at 0.7 to 1.4 times their measured conductivities, but Cr₂O₃ at 3.4 times.", "The strongest bonds set the cubic forces' share, which says little of a loosely held atom.", "The carriers' medians are weighted by the heat that each mode carries, and that of the free path needn't be the product of the other two. These medians follow whichever modes still carry the heat, so more scattering can raise them.", "Branches are counted from the lowest at each wavevector.", "The phonons' mesh has 1,155 wavevectors, and a listed mode's share of the heat is that of all its equivalent wavevectors together. The modes nearest Γ also stand for the longer waves that the mesh misses, so their shares, and those of the lowest frequencies, depend on the mesh.", "Tunnelling between branches is in the conductivity, and is left out of the shares of the heat and of the medians.", "The grains' walls are taken to scatter every phonon. The values by axis within one grain have the bulk crystal's tunnelling.", "An element's sites are numbered in the order in which the structure lists them.", "The heat capacity and the diffusivity too are the vibrations' alone.", "Wavevectors q are in the reciprocal axes of the conventional cell.", "The remaining notes are on the crystal's structure and ground state.", "The gap in r²SCAN+U may be too narrow, but a U on Mo or W can also open a gap in a crystal that is really a metal.", "r²SCAN+U can choose the wrong magnetic order, or give one to a crystal that really has none."], "caution": "The crystal's structure or ground state is in some doubt; see the notes after the results.", "values": {"conductivity_W_per_m_K": 18, "conductivity_by_axis_W_per_m_K": {"a": 23, "b": 14, "c": 17}, "principal_conductivities_W_per_m_K": [13, 17, 23], "isotopically_pure_conductivity_W_per_m_K": 18, "conductivity_in_100_nm_grains_W_per_m_K": 11, "conductivity_by_axis_within_one_100_nm_grain_W_per_m_K": {"a": 14, "b": 8.0, "c": 9.9}, "frequency_below_which_heat_is_carried_in_100_nm_grains_cm-1": {"50%": 134, "90%": 289}, "percent_of_heat_by_the_lowest_three_branches_in_100_nm_grains": 55, "lattice_thermal_diffusivity_mm2_per_s": 6.4, "isochoric_heat_capacity_MJ_per_m3_K": 2.75, "heat_carriers": {"median_free_path_nm": 52, "median_speed_km_per_s": 4.2, "median_lifetime_ps": 11, "percent_of_heat_capacity_that_carries_half_the_heat": 1.1}, "frequency_below_which_heat_is_carried_cm-1": {"50%": 94, "90%": 239}, "percent_of_heat_by_frequency_cm-1": {"0 to 50": 18, "50 to 100": 35, "100 to 150": 19, "150 to 200": 11, "200 to 250": 7, "250 to 300": 4, "300 to 350": 2, "over 350": 4}, "percent_of_heat_by_branch": {"1": 23, "2": 25, "3": 23, "4": 6, "5": 6, "6": 5, "7 to 27": 13}, "modes_that_carry_the_most_heat": [{"branch": 3, "at": "q = (1/15, 0, 0)", "equivalent_wavevectors": 2, "frequency_cm-1": 57, "speed_km_per_s": 8.3, "lifetime_ps": 59, "percent_of_heat": 3.0}, {"branch": 3, "at": "q = (0, 0, 1/7)", "equivalent_wavevectors": 2, "frequency_cm-1": 51, "speed_km_per_s": 8.2, "lifetime_ps": 62, "percent_of_heat": 2.6}, {"branch": 2, "at": "q = (0, 1/11, 0)", "equivalent_wavevectors": 2, "frequency_cm-1": 36, "speed_km_per_s": 4.5, "lifetime_ps": 140, "percent_of_heat": 2.4}, {"branch": 2, "at": "q = (1/15, 0, 0)", "equivalent_wavevectors": 2, "frequency_cm-1": 33, "speed_km_per_s": 4.8, "lifetime_ps": 140, "percent_of_heat": 2.3}, {"branch": 2, "at": "q = (0, 1/11, 1/7)", "equivalent_wavevectors": 2, "frequency_cm-1": 39, "speed_km_per_s": 4.4, "lifetime_ps": 110, "percent_of_heat": 1.6}, {"branch": 1, "at": "q = (1/15, 0, 1/7)", "equivalent_wavevectors": 2, "frequency_cm-1": 39, "speed_km_per_s": 4.5, "lifetime_ps": 110, "percent_of_heat": 1.5}, {"branch": 3, "at": "q = (1/15, 0, 1/7)", "equivalent_wavevectors": 2, "frequency_cm-1": 67, "speed_km_per_s": 8.0, "lifetime_ps": 33, "percent_of_heat": 1.4}, {"branch": 1, "at": "q = (1/15, 0, 0)", "equivalent_wavevectors": 2, "frequency_cm-1": 29, "speed_km_per_s": 4.3, "lifetime_ps": 98, "percent_of_heat": 1.3}], "heat_capacity_weighted_anharmonic_linewidth_percent_of_frequency": 1.4, "cubic_forces_at_classical_thermal_displacements_percent_of_harmonic": 13, "four_phonon_percent_of_heat_carrying_phonons_scattering": 2, "tunnelling_percent_of_conductivity": 2}, "structure": {"cell": {"a": 3.333, "b": 4.072, "c": 7.944, "alpha": 75.59, "beta": 78.69, "gamma": 89.79}, "sites": [["Zr", "2i", 0.3229, 0.3294, 0.3435], ["Mo", "1a", 0, 0, 0], ["O", "2i", 0.1163, 0.7931, 0.791], ["O", "2i", 0.2657, 0.7552, 0.4648], ["O", "2i", 0.4239, 0.7324, 0.1171]], "relaxed_in": "r²SCAN+U (U = 2.7 eV on Mo)", "starting_structure": "a calculated one from the Alexandria database"}, "ground_state": {"method": "r²SCAN+U", "program": "dft", "energy_above_hull_meV_per_atom": 74, "magnetic_order": "ferromagnetic", "kind_of_order_is_decided_in_this_method": false}, "notes_on_the_results": {"notes": ["The direction of the lowest principal value lies 7° from the normal to a and c.", "The conductivity would be 2% higher without four-phonon scattering, and unchanged in the relaxation-time approximation.", "Our own correction for the longest sound waves, which phono3py's mesh samples poorly, gives 13% of the conductivity.", "Tunnelling isn't calculated again for the mean values without four-phonon scattering, with one isotope of each element and in grains, but is held at 0.40 W/(m K).", "By the fitted force constants, the lowest optical mode at Γ is 136 cm⁻¹, moving the atoms mostly along a, with 58% of its kinetic energy on Mo, 28% on Zr and 14% on O; and the lowest mode of the waves that double the cell, at q = (0, 0, 1/2), is 85 cm⁻¹, moving the atoms mostly along a, with 78% of its kinetic energy on Zr and 22% on O (15% on O2).", "A separate calculation of its harmonic spectrum, by frozen waves, found no imaginary mode at its own wavevectors.", "The remaining notes are on the crystal's structure and ground state.", "The magnetic order is undecided, since the lowest states are too close to rank with confidence.", "The gap depends on the order: in r²SCAN+U and on the same k-points, another state, with opposed spins and no net moment, has a gap that is 0.15 eV wider.", "A U works against bonds between atoms of Mo or W, and favours moments in their place: in our tests with r²SCAN, it removed the pairs of MoO₂'s measured structure, and took the real La₂Mo₂O₇ from 9 to 67 meV per atom above the hull. Here such atoms have moments and lie near enough to bond, so those moments, the structure and any gap may be false, and the crystal may seem more stable than it is."]}, "run_times": {"this_property": ["Drawing of randomly displaced supercells: 1 s on 4 vCPUs (AMD EPYC).", "r²SCAN+U single point, 145 runs (spin-polarised): from 13 s (27 atoms, 20 k-points) to 59 s (45 atoms, 36 k-points) on 16 vCPUs, summing to 59 min.", "r²SCAN+U single point, 16 runs (27 atoms, 16 k-points, spin-polarised): 45 s to 1.9 min each on 4 vCPUs (AMD EPYC), summing to 20 min.", "r²SCAN+U single point (45 atoms, 10 k-points, spin-polarised): 57 s on 16 vCPUs (AMD EPYC).", "PBEsol+U single point, 4 runs (9 atoms, spin-polarised): from 9 s (48 k-points, light settings) to 15 s (108 k-points) on 4 vCPUs (AMD EPYC), summing to 43 s.", "PBEsol+U search for the lowest filling of the orbitals, 2 runs (9 atoms, 32 k-points, spin-polarised, light settings): 8 to 33 s each on 4 vCPUs (AMD EPYC).", "PBEsol+U relaxation, 2 runs (9 atoms, spin-polarised): 12 s (384 k-points, 2 steps) and 14 s (108 k-points, 8 steps) on 16 vCPUs (AMD EPYC).", "PBEsol+U single point with band energies, 3 runs (9 atoms, 384 k-points, spin-polarised): from 11 s (bands at 46 k-points) to 21 s (bands at 326 k-points) on 16 vCPUs (AMD EPYC), summing to 43 s.", "PBEsol+U DFPT permittivity and Born charges with their ground state (9 atoms, 256 k-points, 256-point k-mesh for the field's response in a reduced basis, 576-point k-mesh for the sum of the electric susceptibility, spin-polarised): 2.5 min on 16 vCPUs (AMD EPYC).", "phono3py and FourPhonon, phonon Boltzmann transport with three-phonon scattering and randomly sampled four-phonon processes, after a fit of force constants to given forces (9 atoms, 1,155 three-phonon q-points): 8.4 min on 16 vCPUs (AMD EPYC).", "Together these used 21 vCPU-hours."]}}